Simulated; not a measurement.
{"formula": "AuSn2As", "space_group": "R-3m", "property": "Bader charges", "method": {"name": "r²SCAN, with Bader's analysis of the density", "program": "our DFT code", "known_error": "In our tests on over 100 crystals, our DFT code's and VASP's mean charges of an element differed by 0.01 e in the median, and by about 0.3 e at most, in perchlorates, where our DFT code's match a calculation with all the electrons."}, "notes": ["A Bader charge is not an oxidation state: in a salt it's usually smaller, and in an alloy it also counts how the atoms share the space.", "Our own script averages the atoms' charges, and gives any maximum of the density on a bond between two like atoms of a non-metal or metalloid to those atoms.", "Electrons between the atoms, as in an electride, count as an atom's unless the density has a maximum there.", "The values leave out spin–orbit coupling."], "structure": {"cell": {"a": 3.963, "c": 20.638}, "sites": [["Au", "3a", 0, 0, 0], ["Sn", "6c", 0, 0, 0.2502], ["As", "3b", 0, 0, 0.5]], "relaxed_in": "r²SCAN", "starting_structure": "a calculated one from the Alexandria database"}, "values": {"mean_charges_e": {"Au": -0.76, "Sn": 0.75, "As": -0.75}, "mean_basin_volumes_Å3": {"Au": 25.9, "Sn": 21.2, "As": 25.3}}, "ground_state": {"method": "r²SCAN", "program": "our DFT code", "energy_above_hull_meV_per_atom": 21, "magnetic_order": "none"}, "run_times": {"this_property": ["Our DFT code, r²SCAN single point with Bader charges (4 atoms, 2,704 k-points): 22 s on 4 vCPUs (AMD EPYC)."]}}